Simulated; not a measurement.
{"formula": "Mg4TiN4", "space_group": "P-1", "property": "point defect", "of": {"defect": "S on N's site", "site": ["N", "2i", 0.3404, 0.3196, 0.5267]}, "method": {"name": "HSE06 supercell at one k-point, with the atoms held where r²SCAN left them after a search in PBEsol, and corrected for its size", "program": "VASP 6.6.1, with our DFT code for the band gap and the permittivities, and pydefect 0.10.1 for the correction"}, "notes": ["Only the nearest neighbours are listed, so longer bonds may be left out.", "The remaining notes are on the crystal's structure and ground state.", "The gap in r²SCAN is typically 20 to 30% too narrow, by our tests."], "caution": "Some of these results are doubtful; see the notes after them.", "values": {"host_band_gap_eV": 2.78, "stable_charges": [1, 0], "further_charges_may_be_stable": true, "transition_levels": [{"charges": "+1/0", "above_valence_band_eV": 2.74, "below_conduction_band_eV": 0.04, "kind": "shallow donor"}]}, "structure": {"cell": {"a": 5.424, "b": 5.443, "c": 8.218, "alpha": 70.68, "beta": 83.59, "gamma": 68.87}, "sites": [["Mg", "2i", 0.2267, 0.3235, 0.2957], ["Mg", "2i", 0.2366, 0.5549, 0.9259], ["Mg", "2i", 0.242, 0.9793, 0.0867], ["Mg", "2i", 0.2548, 0.7401, 0.5028], ["Ti", "2i", 0.2222, 0.1072, 0.7301], ["N", "2i", 0.0063, 0.9148, 0.696], ["N", "2i", 0.01, 0.309, 0.8792], ["N", "2i", 0.3404, 0.3196, 0.5267], ["N", "2i", 0.4929, 0.8088, 0.8915]], "relaxed_in": "r²SCAN", "starting_structure": "a calculated one from the Materials Project"}, "ground_state": {"method": "r²SCAN", "program": "our DFT code", "energy_above_hull_meV_per_atom": 34, "magnetic_order": "none"}, "notes_on_the_results": {"notes": ["Charges from +1 to −1 were calculated, in a supercell of 72 atoms whose images lie 10.2 Å apart. There, at one mean-value k-point, away from Γ, VASP relaxed twelve defect structures with PBEsol, and then, with r²SCAN, the best at each charge that the defect held. A relaxation stops, often at its first step in the second functional, once it is predicted to gain under 4 meV more in the first or 8 meV in the second, and that gain is counted. One that runs out of steps may have up to 50 meV left. The size correction (after Kumagai and Oba) uses a static permittivity of 11.7 to 13.0 by axis. Of three sites it is on the one that is lowest at a charge of +1, by 0.69 and 0.79 eV in PBEsol. Its other charges were started only there, and on another site its levels may differ. Of the four sites that N has, only three were calculated.", "VASP then ran HSE06 on two of the defect's structures and on the perfect cell, with the atoms held. Those are the states that were stable in r²SCAN or might become so, and the hybrid hasn't tested any other charge. The valence-band top is the perfect cell's highest level, moved by r²SCAN's step from its k-point to the true top, and the gap of 2.8 eV is HSE06's by our DFT code.", "As the Fermi level rises through the gap, the defect's charge goes from +1 to 0. (+1/0) is shallow: no deeper state of its electron was found, and a hydrogen-like model with a calculated band mass of 0.48 free-electron masses binds it by roughly 0.043 eV. No negative state was found to be stable in the gap.", "Counting from the valence-band top, the study from r²SCAN's energies, in the same gap, has (+1/0) shallow, about 0.043 eV from the conduction-band bottom by a hydrogen-like model.", "At a charge of +1, it has 1 Ti at 2.26 Å and 3 Mg at 2.32 to 2.41 Å, where N had 1 Ti at 1.89 Å and 3 Mg at 2.05 to 2.11 Å.", "In HSE06 some of the charge is in a band at a charge of 0, so that state is left out.", "At a charge of −1 the extra electrons spread widely from each of the search's usual starting structures that settled in PBEsol, whose conduction band lies too low. So four distorted starting structures were relaxed again at a k-point where that band lies 0.61 eV higher. None gave a settled structure with those electrons localised in the gap. A DX centre isn't ruled out.", "These further numbers aren't settled. A state at a charge of 0 isn't counted, since some of the charge is in a band. If it is counted, then by HSE06's own states, at +1 and 0, (+1/0) lies 0.04 eV inside the conduction band. The energy of so spread an electron depends on the cell. At its one k-point, the perfect crystal's lowest empty level lies 0.42 eV above the conduction-band bottom, and the electron gains up to 0.15 eV by exchange with itself.", "A shallow level's depth isn't the hybrid's own, since the model takes its mass and permittivity from the study in r²SCAN. HSE06 often makes so wide a gap too narrow, by a few tenths of an eV or, in the widest, by over 2 eV, so levels may lie further from one edge or both than is given, and one just inside the true gap may be missed."], "on_the_method": {"known_error": "Twenty donors' levels were 0.13 eV from measured ones on average, but the eight deeper than 0.1 eV were 0.3 off and the worst 1.2."}}, "run_times": {"this_property": ["Our DFT code, r²SCAN single point (18 atoms, 60 k-points): 14 s on 4 vCPUs (Intel Xeon 6975P-C).", "Our DFT code, HSE06 single point with band energies (18 atoms, 60 k-points, bands at 1 k-point): 93 s on 16 vCPUs (Intel Xeon).", "Our DFT code, r²SCAN single point with band energies (18 atoms, 120 k-points, bands at 4 k-points): 26 s on 4 vCPUs (Intel Xeon Platinum 8488C).", "Our DFT code, r²SCAN DFPT Γ-point phonons, permittivity and Born charges with their ground state (18 atoms, 75 k-points, further k-points of its own for the field's response): 61 s on 16 vCPUs (AMD EPYC).", "pydefect, finite-size charge corrections, 13 runs: 2 to 4 s each on 4 vCPUs (AMD EPYC), summing to 39 s.", "Its runs, timed or not, include those on the perfect crystal, and the semilocal search for the defect's structures."]}}